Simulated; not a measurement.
{"formula": "P2O5", "space_group": "Fdd2", "property": "point defect", "of": {"defect": "interstitial H"}, "method": {"name": "HSE06 supercell at one k-point, with the atoms held where r²SCAN left them after a search in PBEsol, and corrected for its size", "program": "VASP 6.6.1, with our DFT code for the band gap and the permittivities, and pydefect 0.10.1 for the correction", "known_error": "Hydrogen's levels were 0.09 eV from measured ones on average in eight semiconductors, though in wide gaps it came out deep where a shallow state is also seen."}, "notes": ["Charges from +1 to −1 were calculated, in a supercell of 84 atoms whose images lie 10.6 Å apart. There, at one mean-value k-point, away from Γ, VASP relaxed twelve defect structures with PBEsol, and then, with r²SCAN, the best at each charge that the defect held. A relaxation stops, often at its first step in the second functional, once it is predicted to gain under 4 meV more in the first or 8 meV in the second, and that gain is counted. One that runs out of steps may have up to 50 meV left. The size correction (after Kumagai and Oba) uses a static permittivity of 3.5 to 5.6 by axis.", "Only its likeliest places were calculated, so a lower one may have been missed. Only the nearest neighbours are listed, so longer bonds may be left out.", "The remaining notes are on the crystal's structure and ground state.", "A real form can lie above another if it is made at high pressure or temperature. DFT can also misrank two forms, as r²SCAN puts rutile above anatase, and hcp Co above bcc.", "The gap in r²SCAN is typically 20 to 30% too narrow, by our tests."], "caution": "Some of these results are doubtful; see the notes after them.", "structure": {"cell": {"a": 8.137, "b": 16.367, "c": 5.32}, "sites": [["P", "16b", 0.0802, 0.0753, 0], ["O", "8a", 0, 0, 0.1431], ["O", "16b", 0.0709, 0.3637, 0.4746], ["O", "16b", 0.0842, 0.3062, 0.0188]], "relaxed_in": "r²SCAN", "starting_structure": "a measured one from the Crystallography Open Database"}, "values": {"host_band_gap_eV": 7.62, "stable_charges": [1, -1], "transition_levels": [{"charges": "+1/-1", "above_valence_band_eV": 4.69, "below_conduction_band_eV": 2.93}]}, "ground_state": {"method": "r²SCAN", "program": "our DFT code", "energy_above_hull_meV_per_atom": 7, "magnetic_order": "none"}, "notes_on_the_results": {"notes": ["VASP then ran HSE06 on three of the defect's structures and on the perfect cell, with the atoms held. Those are the states that were stable in r²SCAN or might become so, and the hybrid hasn't tested any other charge. The valence-band top is the perfect cell's highest level, moved by r²SCAN's step from its k-point to the true top, and the gap of 7.6 eV is HSE06's by our DFT code.", "As the Fermi level rises through the gap, the defect's charge goes from +1 to −1. (+1/−1) lies 4.69 eV above the valence-band top and 2.93 eV below the conduction-band bottom. It takes more than one electron at once (negative U), and there the charge 0 lies 0.81 eV higher.", "Counting from the valence-band top, the study from r²SCAN's energies, in the same gap, has (+1/−1) at 4.59 eV.", "At a charge of +1, it has 1 O at 1.07 Å. At a charge of −1, it has 1 P at 1.40 Å.", "HSE06 often makes so wide a gap too narrow, by a few tenths of an eV or, in the widest, by over 2 eV, so levels may lie further from one edge or both than is given, and one just inside the true gap may be missed.", "The remaining notes are on the crystal's structure and ground state.", "The crystal lies 7 meV per atom above another structure of this formula, a measured one (COD 2003536) in space group Pnma, whose strongest bonds, judged by their lengths, form layers."]}, "run_times": {"this_property": ["Our DFT code, r²SCAN single point (14 atoms, 48 k-points): 12 s on 4 vCPUs (AMD EPYC).", "Our DFT code, HSE06 single point with band energies (14 atoms, 32 k-points, bands at 1 k-point): 31 s on 16 vCPUs (AMD EPYC).", "Our DFT code, r²SCAN single point with band energies (14 atoms, 96 k-points, bands at 4 k-points): 17 s on 4 vCPUs (AMD EPYC).", "Our DFT code, r²SCAN DFPT Γ-point phonons, permittivity and Born charges with their ground state (14 atoms, 48 k-points, further k-points of its own for the field's response): 18 s on 16 vCPUs (AMD EPYC).", "pydefect, finite-size charge corrections, 14 runs: 2 s each on 4 vCPUs (Intel Xeon), summing to 28 s.", "Its runs, timed or not, include those on the perfect crystal, and the semilocal search for the defect's structures."]}}